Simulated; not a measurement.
{"formula": "Li2TaNbO6", "space_group": "R3", "property": "point defect", "of": {"defect": "W on Ta's site"}, "method": {"name": "HSE06 supercell at one k-point, with the atoms relaxed from where r²SCAN left them after a search in PBEsol, and corrected for its size, with r²SCAN's changes of energy in a larger supercell of 190 atoms", "program": "VASP 6.6.1, with our DFT code for the band gap and the permittivities, and pydefect 0.10.1 for the correction", "known_error": "Twenty donors' levels were 0.13 eV from measured ones on average, but the eight deeper than 0.1 eV were 0.3 off and the worst 1.2; those tests had no larger supercell and no relaxation in the hybrid."}, "notes": ["Charges from +1 to −3 were calculated, in a supercell of 80 atoms whose images lie 10.3 Å apart. There, at one mean-value k-point, away from Γ, VASP relaxed 21 defect structures with PBEsol, and then, with r²SCAN, the best at each charge that the defect held. A relaxation stops, often at its first step in the second functional, once it is predicted to gain under 4 meV more in the first or 8 meV in the second, and that gain is counted. One that runs out of steps may have up to 50 meV left. The size correction (after Kumagai and Oba) uses a static permittivity of 29 to 41 by axis.", "Where W has a partly filled d or f shell, its levels are less sure, since its starting structures and spins are r²SCAN's, and a hybrid too can misplace such a shell.", "Only the nearest neighbours are listed, so longer bonds may be left out.", "In such a compound of Nb and Ta, HSE06's gap may be too wide as well as too narrow, and the levels' depths err with it.", "The remaining notes are on the crystal's structure and ground state.", "In a wide-gap oxide of Ti, V, Nb, Ta, Mo or W, the gap in r²SCAN is typically 0 to 15% below the measured edge of absorption, by our tests."], "caution": "Some of these results are doubtful; see the notes after them.", "structure": {"cell": {"a": 5.136, "c": 13.84}, "sites": [["Li", "3a", 0, 0, 0], ["Li", "3a", 0, 0, 0.4965], ["Ta", "3a", 0, 0, 0.7152], ["Nb", "3a", 0, 0, 0.2159], ["O", "9b", 0.0456, 0.3437, 0.7814], ["O", "9b", 0.0466, 0.7029, 0.2817]], "relaxed_in": "r²SCAN", "starting_structure": "an ordered model of a disordered alloy, made by putting other elements into a structure from the Materials Project or the Crystallography Open Database and relaxing it with the learned potential PET-OMat"}, "values": {"host_band_gap_eV": 5.15, "stable_charges": null, "transition_levels": [{"charges": "+1/0", "above_valence_band_eV": 4.1, "below_conduction_band_eV": 1.05}, {"charges": "0/-2", "above_valence_band_eV": null, "below_conduction_band_eV": null}], "capture_of_a_carrier": {"charge_before": 0, "captures": "hole", "zero_phonon_line_eV": 4.1, "relaxation_energy_eV": 1.03, "mean_phonon_energy_meV": 88, "huang_rhys_factor": 11.7, "classical_barrier_to_nonradiative_capture_eV": 2.3, "emission_peak_if_radiative_eV": 3.07, "emission_width_at_300_K_eV": 0.73}}, "ground_state": {"method": "r²SCAN", "program": "our DFT code", "energy_above_hull_meV_per_atom": 2, "magnetic_order": "none"}, "notes_on_the_results": {"notes": ["VASP then relaxed the perfect cell and four of the defect's structures in HSE06, on the same lattice. The perfect cell's atoms moved by up to 0.02 Å, which gained 0.12 eV, and the defect's structures were given the same moves beforehand. The valence-band top is the perfect cell's highest level, moved by r²SCAN's step from its k-point to the true top. The gap of 5.15 eV is HSE06's by our DFT code on r²SCAN's structure, plus the 0.05 eV by which relaxing widened it at the cell's k-point. These values leave out spin–orbit coupling, which narrows the ground state's gap by 0.07 eV.", "The study in r²SCAN has these doubts. At a charge of −2, but for the move of the conduction-band bottom to HSE06's, electrons are bound hardly more deeply than in the perfect crystal, if at all, and may lie on the host. So that charge isn't counted. Whether a charge more negative than 0 is stable isn't known, since that turns on an energy that this method can't give. The hybrid started only from its structures, so a level beside a charge of −2 isn't settled here either.", "At a charge of −1 it was run only without spin, between two states that have spin. So a lower state there may have been missed, and the level that skips it isn't settled.", "With r²SCAN, VASP also relaxed the states that are stable or nearly so in a larger supercell, of 190 atoms whose images lie 13.7 Å apart, and corrected them likewise. That changed their energies by +0.01 eV at +1, +0.04 eV at 0, +0.16 eV at −1 and +0.04 eV at −2. HSE06 wasn't run in that cell, and its energies at those charges are given the same changes.", "As the Fermi level rises through the gap, the defect's charge seems to go from +1 to 0, then −2. (+1/0) lies 4.10 eV above the valence-band top and 1.05 eV below the conduction-band bottom. (0/−2) isn't settled, and came out 4.49 eV above the valence-band top and 0.66 eV below the conduction-band bottom. It takes more than one electron at once (negative U), and there the charge −1 lies 0.14 eV higher.", "Counting from the valence-band top, the study from r²SCAN's energies, in HSE06's gap of 5.10 eV on r²SCAN's structure, has (+1/0) at 4.17 eV; (0/−2) at 4.44 eV. Not all of that study's levels are settled.", "At a charge of +1, it has 6 O at 1.81 to 2.04 Å, where Ta had 6 O at 1.89 to 2.09 Å. At a charge of 0, with one unpaired electron and 69% of the atoms' spin on one W, it has 6 O at 1.82 to 2.04 Å, where Ta had 6 O at 1.89 to 2.09 Å. At a charge of −2, with one unpaired electron and 61% of the atoms' spin on one W, it has 6 O at 1.95 to 2.03 Å, where Ta had 6 O at 1.89 to 2.09 Å.", "The defect's own relaxation in HSE06 gained 0.01 eV at +1, 0.06 eV at 0, 0.04 eV at −1 and 0.08 eV at −2.", "At a charge of 0 the defect can capture a hole from the valence-band top, which frees 4.10 eV. The atoms then move, by 2.0 amu^½ Å in mass-weighted distance, and give 1.03 eV to phonons, so the emission peaks at 3.07 eV. Of that relaxation, 0.38 eV is the correction for the cell's size, mostly for the ions' polarisation beyond it. The motion and its forces are only those within the cell. By the forces that set off that motion, the phonons' mean energy is 88 meV, and so the Huang–Rhys factor is 12. That makes the band 0.71 eV wide at half its height in the cold, and 0.73 eV at 300 K. The two states' parabolas cross 2.3 eV up, which is the classical barrier to capture without light. Any error in HSE06's gap passes into these energies. Stiff modes rule the phonons' mean energy, so the Huang–Rhys factor is a lower bound. In our one test, HSE06 put the emission of C in GaN 0.6 eV too low."]}, "run_times": {"this_property": ["Our DFT code, r²SCAN single point (10 atoms, 98 k-points): 5 s on 4 vCPUs (AMD EPYC).", "Our DFT code, HSE06 single point with band energies (10 atoms, 4×4×4 k-mesh, bands at 6 k-points): 18 s on 16 vCPUs (AMD EPYC).", "Our DFT code, r²SCAN single point with band energies (10 atoms, 6×6×6 k-mesh, bands at 4 k-points): 12 s on 4 vCPUs (Intel Xeon Platinum 8488C).", "Our DFT code, r²SCAN DFPT Γ-point phonons, permittivity and Born charges with their ground state (10 atoms, 98 k-points, further k-points of its own for the field's response): 14 s on 16 vCPUs (AMD EPYC).", "pydefect, finite-size charge corrections, 30 runs: 2 to 3 s each on 4 vCPUs (AMD EPYC), summing to 67 s.", "Its runs, timed or not, include those on the perfect crystal, and the semilocal search for the defect's structures."]}}